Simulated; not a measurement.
{"formula": "Sr3Zn3Ga8", "space_group": "C2/m", "property": "orbital make-up of the electronic states", "method": {"name": "r²SCAN, with Löwdin's projections of the states", "program": "our DFT code", "known_error": "In our tests on 61 crystals, our DFT code and VASP agreed within 0.05 eV on a centre and 1 point on a share nine times in ten, but another choice of orbitals often changes a share by 10 to 60% of itself, and typically moves a centre by 0.1 eV, or by 0.3 for an early metal's d and 0.7 for a metal's p."}, "notes": ["Our DFT code projects the states on free atoms' orbitals, made orthogonal by Löwdin's method, and our own script averages over energy, so counts and shares are approximate.", "A shell's centre is the mean energy of the middle 80% of its filled states, over all its element's atoms, and its marks are the means around their 10% and 90% points. Its count includes its share of the bonds, so a formally empty shell has one too.", "In our tests against measurement (in arXiv:1505.05245 and arXiv:2007.11150), r²SCAN put the d states of Zn and Cd 1.6 to 3.2 eV too high.", "Energies are from the Fermi level, and states are counted down to −17 eV. A shell may have gaps between its marks, so its centre is a mean and needn't be a level. Weight in a distant band can pull a mark far out, and the centre too.", "Densities of states are of both spins, and are converged to about 5%, except beside narrow peaks and in dips. Those at the Fermi level are averaged over about 0.1 eV, so beside a steep edge they take in its tail.", "The rest of the states lies in shells that aren't named, such as most elements' outer s, or in no orbital, as between the atoms. Most metals' empty p shells aren't projected on, so their neighbours' counts and shares take in part of that weight.", "The empty d shell of Sr is projected on for the shares, and not for the counts.", "The d shell of Sr is wide enough to take in part of the neighbours' states, so its weight at the Fermi level can be too high."], "structure": {"cell": {"a": 16.451, "b": 4.425, "c": 9.975, "beta": 127.22}, "sites": [["Sr", "2a", 0, 0, 0], ["Sr", "4i", 0.3079, 0, 0.3085], ["Zn", "2c", 0, 0, 0.5], ["Zn", "4i", 0.3405, 0, 0.7044], ["Ga", "4i", 0.1466, 0, 0.4208], ["Ga", "4i", 0.1503, 0, 0.8761], ["Ga", "4i", 0.3433, 0, 0.9715], ["Ga", "4i", 0.4984, 0, 0.7028]], "relaxed_in": "r²SCAN", "starting_structure": "a calculated one from the Alexandria database"}, "values": {"filled_shells": {"Zn 3d": {"electrons_per_atom": 10.0, "centre_eV": -7.48, "lower_mark_eV": -7.8, "upper_mark_eV": -7.2}, "Ga 4s": {"electrons_per_atom": 1.3, "centre_eV": -6.06, "lower_mark_eV": -9.2, "upper_mark_eV": -2.0}, "Ga 4p": {"electrons_per_atom": 2.5, "centre_eV": -2.86, "lower_mark_eV": -7.4, "upper_mark_eV": -0.6}}, "states_at_the_fermi_level_per_eV_per_atom": 0.34, "mean_states_per_eV_per_atom_in_ranges_from_the_fermi_level": {"−1.5 to 0 eV": 0.42, "−0.3 to 0 eV": 0.34, "0 to 0.3 eV": 0.34, "0 to 1.5 eV": 0.31}, "shares_at_the_fermi_level_percent": {"Ga 4p": 55, "Sr 4d": 23, "Ga 4s": 12, "Zn 3d": 1, "the rest": 9}, "states_at_the_fermi_level_per_eV_per_atom_of_its_element": {"Sr 4d": 0.36, "Zn 3d": 0.013, "Ga 4s": 0.072, "Ga 4p": 0.33}}, "ground_state": {"method": "r²SCAN", "program": "our DFT code", "energy_above_hull_meV_per_atom": 104, "magnetic_order": "none"}, "notes_on_the_results": {"notes": ["Within 1.5 eV of the Fermi level the density of states, per eV and atom and averaged over about 0.1 eV, is highest (0.53) at −1.15 eV. Within 1.5 eV of the Fermi level it is lowest (0.29) at +1.00 eV."]}, "run_times": {"this_property": ["Our DFT code, r²SCAN single point with density of states, 2 runs (14 atoms, 9×9×9 k-mesh, 16×16×16 k-mesh for the density of states): 7.0 min each on 16 vCPUs (Intel Xeon).", "Of these, the runs added for the analysis of the shells (methods run: r²SCAN) used 1.9 vCPU-hours.", "Of these, the runs added for the analysis of the Fermi level (methods run: r²SCAN) used 1.9 vCPU-hours.", "A calculation may also rest on runs that weren't added for it."]}}